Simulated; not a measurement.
{"formula": "NaAgF5", "space_group": "C2/c", "property": "plasma frequency and Fermi velocity", "method": {"name": "r²SCAN", "program": "The DFT code and BoltzTraP2 26.3.1", "known_error": "In our tests on 28 metals, its plasma frequencies missed the measured ones by 13% in the median and were mostly too high, most of all in the magnets Fe and FeSn, at 1.7 and 2.6 times the measured."}, "notes": ["The remaining notes are on the crystal's structure and ground state.", "The crystal's structure is within 0.1 Å of space group Immm."], "caution": "Some of these results are doubtful; see the notes after them.", "structure": {"cell": {"a": 9.209, "b": 6.368, "c": 8.219, "beta": 116.47}, "sites": [["Na", "4e", 0, 0.4993, 0.25], ["Ag", "4a", 0, 0, 0], ["F", "4e", 0, 0.0015, 0.25], ["F", "8f", 0.0038, 0.3012, 0.001], ["F", "8f", 0.2303, 0.0056, 0.615]], "relaxed_in": "r²SCAN", "starting_structure": "a calculated one from the Alexandria database"}, "values": {"plasma_frequency_eV": null, "rms_fermi_velocity_1e5_m_per_s": null, "resistivity_times_mean_free_path_1e-16_ohm_m2": null}, "ground_state": {"method": "r²SCAN", "program": "dft", "energy_above_hull_meV_per_atom": 19, "magnetic_order": "none"}, "notes_on_the_results": {"notes": ["The sums over the Fermi surface are at 300 K, without spin–orbit coupling. The plasma frequency is Drude's, unscreened. All electrons are taken to have one mean free path λ, which isn't calculated. Correlations that make electrons heavier are left out. The figures below failed a check, so they are only a guide, and aren't given as values.", "The plasma frequency is 4.19 eV along c, 0.55 along b and 0.36 normal to the bc plane, with a root mean square of 2.45. The root-mean-square velocity is 6.98 × 10⁵ m/s. On their own k-mesh, these sums have 0.073 states per eV and atom at the Fermi level.", "The resistivity times λ is 21.3 × 10⁻¹⁶ Ω m² along c, 747 along b and 1500 normal to the bc plane, with a harmonic mean of 61.2. A product of over 999 isn't given as a value, since it is only rough, and the k-mesh's noise can make it far too low.", "These figures aren't settled: between the two densest k-meshes that were used, the lowest, the middle and the highest plasma frequency differ by 0.05, 0.04 and 0.37 eV, and their root mean square by 8%.", "These figures fail our check of the slopes at some points, where the interpolated ones are about 11% too shallow.", "The remaining notes are on the crystal's structure and ground state.", "The crystal's relaxation moved far from the starting structure.", "The ground state's bands, in r²SCAN, touch or overlap only slightly, and that functional can close a real gap."]}, "run_times": {"this_property": ["r²SCAN single point with band energies, 27 runs (14 atoms, 245 k-points): from 14 s (bands at 101 k-points) to 63 s (bands at 1,364 k-points) on 16 vCPUs (Intel Xeon), summing to 17 min.", "BoltzTraP2, band interpolation and Boltzmann transport, 4 runs (14 atoms, 2 bands): from 3 s (101 irreducible k-points) to 14 s (1,944 irreducible k-points) on 4 vCPUs (Intel Xeon), summing to 24 s.", "BoltzTraP2, band interpolation and Boltzmann transport, 2 runs (14 atoms, 2 bands): 73 s (5,627 irreducible k-points) and 12 min (16,368 irreducible k-points) on 32 vCPUs.", "Together these used 12 vCPU-hours."]}}